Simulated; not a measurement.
{"formula": "CaPdSn", "space_group": "Pnma", "property": "plasma frequency and Fermi velocity", "method": {"name": "r²SCAN", "program": "The DFT code and BoltzTraP2 26.3.1", "known_error": "In our tests on 28 metals, its plasma frequencies missed the measured ones by 13% in the median and were mostly too high, most of all in the magnets Fe and FeSn, at 1.7 and 2.6 times the measured."}, "notes": ["BoltzTraP2 interpolated the bands from 340 irreducible k-points. The sums over the Fermi surface are at 300 K, without spin–orbit coupling. The plasma frequency is Drude's, unscreened. All electrons are taken to have one mean free path λ, which isn't calculated. Correlations that make electrons heavier are left out."], "caution": "The crystal's structure or ground state is in some doubt; see the notes after the results.", "values": {"plasma_frequency_eV": 3.86, "rms_fermi_velocity_1e5_m_per_s": 5.99, "resistivity_times_mean_free_path_1e-16_ohm_m2": 21.0, "lowest_plasma_frequency_eV": 3.24, "highest_plasma_frequency_eV": 4.16, "resistivity_times_mean_free_path_along_best_axis_1e-16_ohm_m2": 17.6, "resistivity_times_mean_free_path_along_worst_axis_1e-16_ohm_m2": 30.9}, "structure": {"cell": {"a": 7.36, "b": 4.637, "c": 7.967}, "sites": [["Ca", "4c", 0.0192, 0.25, 0.1884], ["Pd", "4c", 0.2933, 0.25, 0.8961], ["Sn", "4c", 0.1699, 0.25, 0.575]], "relaxed_in": "r²SCAN", "starting_structure": "a calculated one from the Materials Project"}, "ground_state": {"method": "r²SCAN", "program": "dft", "energy_above_hull_meV_per_atom": 0, "magnetic_order": "none"}, "notes_on_the_results": {"notes": ["The plasma frequency is 4.16 eV along b, 4.12 along c and 3.24 along a, with a root mean square of 3.86.", "The resistivity times λ is 17.6 × 10⁻¹⁶ Ω m² along b, 18.6 along c and 30.9 along a, with a harmonic mean of 21.0.", "The remaining notes are on the crystal's structure and ground state.", "Learned potentials relaxed some other structures of this formula and put them higher, and DFT didn't calculate them, so one may still be lower."]}, "run_times": {"this_property": ["r²SCAN single point with band energies, 5 runs (12 atoms, 168 k-points): from 12 s (bands at 60 k-points) to 23 s (bands at 340 k-points) on 16 vCPUs (AMD EPYC), summing to 95 s.", "BoltzTraP2, band interpolation and Boltzmann transport, 3 runs (12 atoms, 8 bands): from 4 s (60 irreducible k-points) to 6 s (340 irreducible k-points) on 4 vCPUs (AMD EPYC), summing to 14 s.", "Together these used 26 vCPU-minutes."]}}